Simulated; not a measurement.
{"formula": "Ag8GeS6", "space_group": "Pna2_1", "property": "a calculation that gave no result", "of": "relaxed structure and ground state", "method": {"name": "HSE06", "program": "VASP 6.6.1", "in_general": "The crystal is relaxed with density functional theory in VASP, a plane-wave PAW code, using HSE06, a hybrid functional with a quarter of exact exchange at short range, with spin. DFT starts from a learned potential's guess (PET-MAD or PET-OMat) where that lies near the starting structure, and from the starting structure too where the guess goes far. A few collinear magnetic orders are tried wherever a moment survives, and the relaxation keeps the starting symmetry unless such an order lowers it. All this is at 0 K, for perfectly ordered crystals, without zero-point energy, spin–orbit coupling, a Hubbard U or long-range dispersion forces. VASP gives the energies, forces and stresses, and our own optimiser moves the atoms and the cell, with the stress corrected for the finite cutoff."}, "notes": ["Its times may leave out other runs that it had begun."], "structure": {"relaxed_in": null, "starting_structure": "a measured one from the Crystallography Open Database", "before_relaxation": {"space_group": "Pna2_1", "cell": {"a": 15.149, "b": 7.476, "c": 10.589}, "sites": [["Ag", "4a", 0.0169, 0.0104, 0], ["Ag", "4a", 0.0622, 0.2257, 0.2348], ["Ag", "4a", 0.0677, 0.5617, 0.9165], ["Ag", "4a", 0.0813, 0.5908, 0.5939], ["Ag", "4a", 0.127, 0.2231, 0.7741], ["Ag", "4a", 0.2237, 0, 0.9797], ["Ag", "4a", 0.2273, 0.8842, 0.5822], ["Ag", "4a", 0.2412, 0.6277, 0.8034], ["Ge", "4a", 0.1243, 0.7285, 0.2495], ["S", "4a", 0.0046, 0.73, 0.1295], ["S", "4a", 0.1136, 0.8131, 0.763], ["S", "4a", 0.1224, 0.2668, 0.009], ["S", "4a", 0.1225, 0.49, 0.3725], ["S", "4a", 0.1274, 0.9684, 0.3741], ["S", "4a", 0.2418, 0.7335, 0.1275]]}}, "notes_on_the_results": {"notes": ["The cell is over our size limit for HSE06 in VASP, which counts its volume, electrons and k-points."]}, "run_times": {"this_calculation": ["The learned potential PET-MAD, first guess at the structure, which DFT may not use (60 atoms): 21 s on 4 vCPUs (AMD EPYC).", "VASP, r²SCAN single point, 5 runs (60 atoms): from 35 min (4 k-points, spin-polarised, light settings) to 84 min (32 k-points) on 16 vCPUs, summing to 4.6 h.", "The learned potential PET-OMat, finite-difference Hessian to precondition DFT's relaxation, 2 runs (60 atoms): 24 s each on 4 vCPUs (AMD EPYC).", "VASP, r²SCAN relaxation (60 atoms, 12 k-points, 4 steps): 87 min on 32 vCPUs (Intel Xeon).", "VASP, r²SCAN relaxation (60 atoms, 4 k-points, 6 steps): 1.8 h on 16 vCPUs (AMD EPYC).", "Together these used 148 vCPU-hours."]}}